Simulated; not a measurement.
{"formula": "Ge5As2Te8", "space_group": "P-3m1", "property": "vacancy", "of": {"defect": "As vacancy", "charge": 0}, "method": {"name": "r²SCAN+rVV10 supercell, relaxed in a fixed cell", "program": "dft", "known_error": "In 25 pure metals the vacancy's energy was 0.3 eV from the measured one on average and up to 1.1 eV off; no alloy or metallic compound was checked, and of magnetic compounds only two oxides, whose O vacancies were 0.3 and 0.9 eV too high."}, "notes": ["The values leave out spin–orbit coupling."], "caution": "Some of these results are doubtful; see the notes after them.", "structure": {"cell": {"a": 4.149, "c": 27.005}, "sites": [["Ge", "1a", 0, 0, 0], ["Ge", "2d", "1/3", "2/3", 0.1286], ["Ge", "2d", "1/3", "2/3", 0.7424], ["As", "2c", 0, 0, 0.3884], ["Te", "2c", 0, 0, 0.1922], ["Te", "2d", "1/3", "2/3", 0.3201], ["Te", "2d", "1/3", "2/3", 0.5552], ["Te", "2d", "1/3", "2/3", 0.9359]], "relaxed_in": "r²SCAN+rVV10", "starting_structure": "a calculated one from the Materials Project"}, "values": {"formation_energy_with_its_atom_put_in_its_element_eV": null, "element_as": null, "change_of_net_moment_muB": null}, "ground_state": {"method": "r²SCAN+rVV10", "program": "dft", "energy_above_hull_meV_per_atom": 37, "magnetic_order": "none"}, "notes_on_the_results": {"notes": ["Another defect let the crystal relax to a form that is 7 meV per atom lower, so the crystal is unstable at 0 K, and these numbers are for the undistorted form.", "Its energy isn't settled. The electrons or holes that it frees crowd the bands of so small a supercell, which can make its energy far too high. In a supercell of 105 atoms that repeats every 11.0 Å, the calculation gave −0.43 eV for the vacancy, against grey As (space group R-3m). The vacancy is set against the supercell relaxed without it, which lies 0.03 eV above the undistorted crystal. A lone vacancy's energy in this crystal may be very different, so nothing here counts as a value. A learned potential (PET-OMat) gave DFT its first guess.", "The remaining notes are on the crystal's structure and ground state.", "Learned potentials relaxed some other structures of this formula and put them higher, and DFT didn't calculate them, so one may still be lower.", "The ground state's bands, in r²SCAN+rVV10, touch or overlap only slightly, and that functional can close a real gap."]}, "run_times": {"this_property": ["The learned potential PET-OMat, relaxations of a supercell with a vacancy (104 atoms, 1 defect position): 49 s on 16 vCPUs (Intel Xeon).", "r²SCAN+rVV10 relaxation in a fixed cell, 3 runs (9 k-points): from 3.7 min (104 atoms, 8 steps) to 4.7 min (104 atoms, 10 steps) on 16 vCPUs (AMD EPYC), summing to 12 min.", "r²SCAN+rVV10 single point, 9 runs: from 17 s (15 atoms, 63 k-points) to 3.0 min (104 atoms, 9 k-points, spin-polarised) on 16 vCPUs (AMD EPYC), summing to 18 min.", "Together these used 8.4 vCPU-hours.", "Its runs, timed or not, include those on the perfect crystal, but not any shared ones behind its element's energy."]}}